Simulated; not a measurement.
{"material": "amorphous Si₉₁B₉ oxynitride with 24% N", "family": "silicate glasses and oxynitrides", "design": {"base": "Si", "second": "B", "second_percent": 9, "third": null, "third_percent": 0, "fourth": null, "fourth_percent": 0, "nitrogen": 24}, "nominal_atomic_percent": {"B": 3.28, "N": 15.26, "O": 48.32, "Si": 33.14}, "method": "One cell of this glass, which learned potentials quenched from the melt and DFT then relaxed. One cell's values scatter about the glass's. Springs kept the hot anions from pairing. So fast a quench leaves more disorder than a real glass has, and the composition may really crystallise or unmix. VASP then calculated the cells in r²SCAN+rVV10 at one k-point, without spin. A cell counts as relaxed if no force is over 0.15 eV/Å. A learned potential proposes how the ions follow a strain or a field, and directions in which it slides are pinned. That can leave one cell's modulus a fifth too high. The moduli are Voigt's averages, an upper bound. Neighbours are counted within 1.32 times the cation's usual distance to its three nearest anions, and their means are over the cations. The mean bond length averages each kind of bond's median. The formation energy is from the elements' crystals and molecules, whose runs had their own cutoff and k-meshes, with no correction. The electrons' responses are plain r²SCAN's. The spectrum is of independent electrons on a finer mesh, with the empty bands raised by HSE06's shift. Tauc's line is fitted where α is 30,000 to 200,000 per cm, and no gap is given where it ends well below the cells' lowest transitions. The index is at 633 nm, from ε∞ in a finite field, with that spectrum's dispersion.", "check_against_measurements": {"summary": "Against measurements on dense films and bulk glasses of oxides and oxynitrides, this method's mean error, and its root-mean-square error in a change, were: density 1% low and 5% (45 cases); Young's modulus 18% low and 21% (29 cases); index 1% high and 3% (34 cases); dielectric constant κ 3% low and 37% (76 cases); Tauc gap 13% low and 23% (31 cases, and 1 with no value). Over amorphous materials of all sorts, they were 1% high and 2% for 50 bond lengths, and 1% high and 13% for 53 coordination numbers. No formation energy or thermal conductivity was compared.", "properties": {"density": {"bar": "met", "least_change_taken_as_resolved": "12%"}, "Young's modulus": {"bar": "missed, with an error in a change of 21% (23% among films), against a bar of 11% and 64% for predicting no change", "least_change_taken_as_resolved": "26%"}, "refractive index": {"bar": "missed, with an error in a change of 4.1% among films, against a bar of 3.5% and 19% for predicting no change", "least_change_taken_as_resolved": "7%"}, "dielectric constant κ": {"bar": "missed, with an error in a change of 37% (45% among films), against a bar of 15% and 90% for predicting no change", "least_change_taken_as_resolved": "45%"}, "Tauc gap": {"bar": "missed, with an error in a change of 23%, against a bar of 9% and 39% for predicting no change", "least_change_taken_as_resolved": "26%"}, "mean bond length": {"bar": "missed, with an error in a change of 2.7% among films, against a bar of 2% and 22% for predicting no change", "least_change_taken_as_resolved": "4%"}, "mean coordination number": {"bar": "missed, with an error in a change of 13% (15% among films), against a bar of 10% and 69% for predicting no change", "least_change_taken_as_resolved": "17%"}}}, "caution": "Some of these results are doubtful; see the notes after them.", "atoms_in_the_cell": {"B": 3, "N": 15, "O": 48, "Si": 33}, "density_g_per_cm3": 2.475, "youngs_modulus_gpa": 97.108, "mean_coordination": 3.861, "mean_bond_length_angstrom": 1.642, "formation_energy_ev_per_atom": -2.358, "static_dielectric_constant": 5.005, "refractive_index": 1.612, "tauc_gap_ev": 5.303, "bulk_modulus_gpa": 63.196, "shear_modulus_gpa": 39.034, "electronic_dielectric_constant": 2.555, "hse06_gap_between_levels_at_gamma_ev": 3.981, "failures": [], "structure_from_the_learned_potential": {"cubic_cell_side_angstrom": 10.914, "positions_angstrom": {"B": [[1.921, 10.535, 1.824], [9.838, 1.78, 1.315], [3.294, 2.921, 10.622]], "N": [[5.617, 5.457, 1.176], [3.454, 4.283, 10.683], [0.872, 4.921, 0.719], [2.137, 9.23, 1.868], [9.789, 5.496, 9.831], [6.978, 5.308, 9.511], [10.045, 0.876, 8.431], [2.896, 6.669, 1.124], [7.925, 4.424, 2.499], [10.114, 1.214, 2.66], [8.437, 7.409, 3.269], [5.935, 3.982, 3.744], [7.276, 9.46, 1.519], [6.252, 7.805, 10.511], [6.112, 9.162, 3.736]], "O": [[1.674, 0.853, 1.893], [7.375, 7.323, 7.913], [4.276, 6.293, 4.34], [4.646, 8.221, 6.004], [8.651, 4.479, 5.067], [4.445, 3.742, 8.006], [0.988, 7.069, 2.833], [9.136, 6.916, 6.125], [7.454, 10.22, 9.788], [2.549, 8.22, 4.592], [9.331, 9.199, 7.436], [4.64, 8.756, 1.626], [4.861, 6.866, 8.53], [8.487, 10.237, 3.696], [3.979, 4.074, 5.444], [0.477, 9.556, 4.019], [8.726, 4.663, 7.553], [0.179, 3.117, 9.664], [5.165, 0.378, 2.119], [9.875, 3.14, 1.22], [2.574, 6.282, 6.476], [3.63, 4.488, 2.609], [0.95, 3.262, 2.927], [8.548, 2.991, 9.543], [8.921, 8.305, 10.337], [5.313, 10.803, 5.716], [8.25, 6.337, 0.818], [7.971, 2.071, 4.107], [7.228, 8.971, 6.01], [0.126, 5.174, 6.33], [5.938, 2.558, 6.164], [3.719, 1.453, 7.11], [3.613, 2.036, 0.771], [3.496, 8.511, 10.243], [2.836, 2.239, 9.472], [0.66, 10.283, 6.636], [1.301, 5.448, 8.765], [5.189, 9.593, 8.73], [1.354, 1.045, 4.458], [10.179, 5.379, 2.682], [6.079, 5.25, 6.789], [0.083, 7.372, 0.469], [5.464, 0.76, 10.467], [2.007, 3.576, 7.184], [9.89, 0.568, 5.278], [6.141, 2.708, 1.267], [9.751, 1.125, 0.146], [6.263, 0.871, 7.966]], "Si": [[5.149, 3.925, 6.575], [4.426, 4.704, 4.015], [8.644, 5.974, 2.551], [9.578, 6.903, 10.743], [1.204, 6.493, 1.298], [6.653, 6.193, 0.047], [3.333, 8.263, 0.918], [8.986, 0.817, 3.903], [0.437, 4.695, 9.941], [3.842, 5.17, 1.08], [4.917, 8.189, 9.477], [7.511, 8.983, 10.829], [7.645, 3.693, 4.054], [8.281, 8.094, 6.835], [9.864, 1.991, 9.615], [3.504, 7.194, 5.437], [3.157, 2.735, 7.986], [7.754, 8.885, 3.124], [9.416, 5.315, 6.25], [10.205, 10.536, 7.513], [10.902, 4.148, 1.932], [0.787, 1.675, 3.078], [1.546, 5.145, 7.161], [8.495, 4.562, 9.148], [6.085, 10.858, 9.242], [5.103, 1.502, 0.938], [5.76, 9.27, 5.374], [0.448, 10.769, 5.113], [6.311, 4.131, 2.044], [1.503, 8.455, 3.415], [5.281, 1.153, 6.71], [5.718, 9.77, 2.221], [6.285, 6.143, 8.146]]}}, "structure_relaxed_by_dft": {"cubic_cell_side_angstrom": 10.913, "positions_angstrom": {"B": [[1.923, 10.534, 1.816], [9.84, 1.77, 1.328], [3.288, 2.915, 10.617]], "N": [[5.611, 5.468, 1.176], [3.426, 4.27, 10.7], [0.867, 4.918, 0.725], [2.119, 9.22, 1.87], [9.786, 5.49, 9.84], [6.979, 5.316, 9.506], [10.011, 0.888, 8.424], [2.89, 6.669, 1.156], [7.916, 4.446, 2.503], [10.124, 1.197, 2.67], [8.453, 7.408, 3.284], [5.931, 3.986, 3.746], [7.274, 9.452, 1.511], [6.246, 7.809, 10.495], [6.109, 9.146, 3.721]], "O": [[1.679, 0.851, 1.923], [7.377, 7.334, 7.907], [4.278, 6.29, 4.344], [4.658, 8.223, 6.001], [8.661, 4.462, 5.061], [4.464, 3.729, 8.011], [0.972, 7.073, 2.854], [9.133, 6.9, 6.117], [7.45, 10.215, 9.767], [2.557, 8.229, 4.59], [9.346, 9.181, 7.428], [4.636, 8.791, 1.586], [4.86, 6.868, 8.514], [8.474, 10.234, 3.701], [3.979, 4.074, 5.453], [0.479, 9.568, 4.031], [8.734, 4.659, 7.554], [0.176, 3.112, 9.672], [5.169, 0.39, 2.127], [9.864, 3.134, 1.248], [2.572, 6.29, 6.474], [3.63, 4.482, 2.614], [0.951, 3.263, 2.945], [8.54, 2.991, 9.556], [8.921, 8.301, 10.332], [5.325, 10.801, 5.699], [8.241, 6.349, 0.82], [7.964, 2.07, 4.083], [7.243, 8.97, 5.991], [0.132, 5.158, 6.314], [5.949, 2.565, 6.145], [3.726, 1.455, 7.087], [3.605, 2.017, 0.767], [3.476, 8.48, 10.233], [2.846, 2.223, 9.459], [0.662, 10.292, 6.653], [1.293, 5.448, 8.759], [5.169, 9.606, 8.735], [1.362, 1.055, 4.487], [10.182, 5.373, 2.688], [6.09, 5.252, 6.784], [0.079, 7.368, 0.481], [5.486, 0.774, 10.467], [2.017, 3.578, 7.18], [9.886, 0.582, 5.275], [6.137, 2.718, 1.272], [9.762, 1.12, 0.151], [6.261, 0.878, 7.953]], "Si": [[5.159, 3.928, 6.574], [4.424, 4.698, 4.02], [8.652, 5.978, 2.551], [9.578, 6.901, 10.737], [1.194, 6.488, 1.32], [6.647, 6.202, 0.044], [3.321, 8.26, 0.917], [8.981, 0.812, 3.9], [0.44, 4.692, 9.946], [3.832, 5.167, 1.084], [4.903, 8.19, 9.468], [7.51, 8.983, 10.815], [7.641, 3.693, 4.048], [8.288, 8.088, 6.822], [9.856, 1.992, 9.621], [3.508, 7.198, 5.437], [3.165, 2.729, 7.977], [7.756, 8.875, 3.116], [9.421, 5.301, 6.246], [10.204, 10.526, 7.542], [10.904, 4.142, 1.936], [0.791, 1.675, 3.101], [1.548, 5.148, 7.157], [8.491, 4.56, 9.15], [6.082, 10.866, 9.233], [5.106, 1.507, 0.938], [5.771, 9.266, 5.361], [0.443, 10.777, 5.131], [6.305, 4.144, 2.041], [1.5, 8.463, 3.419], [5.289, 1.157, 6.686], [5.72, 9.777, 2.215], [6.292, 6.15, 8.14]]}}, "notes_on_the_results": {"known_limit": "Over the 6 cells of amorphous Si₉₁B₉ oxynitride with 24% N, 5 of the 20 B atoms have only two neighbours. The learned potential's fast quench often leaves such atoms, so boron's coordination here, and the properties that depend on it, needn't be a real glass's."}, "run_times": ["melt and quench on the learned potential PET-MAD-S 1.6 (with VASP's single points, to correct its pressure), 6 runs (99 to 104 atoms): 3,962 to 7,757 s each on 4 vCPUs (AMD EPYC, Intel Xeon).", "r²SCAN+rVV10 relaxation in VASP, 6 runs (99 to 104 atoms): 279 to 809 s each on 16 vCPUs (AMD EPYC).", "r²SCAN response to a field in VASP, 4 runs (99 to 104 atoms): 454 to 1,887 s each on 16 vCPUs (AMD EPYC, Intel Xeon).", "r²SCAN+rVV10 force constants in VASP, 4 runs (99 to 104 atoms): 305 to 564 s each on 16 vCPUs (AMD EPYC, Intel Xeon).", "r²SCAN+rVV10 elastic constants in VASP, 6 runs (99 to 104 atoms): 670 to 1,253 s each on 16 vCPUs (AMD EPYC, Intel Xeon).", "HSE06 levels in VASP, 4 runs (99 to 104 atoms): 136 to 186 s each on 16 vCPUs (AMD EPYC).", "r²SCAN optical spectrum in VASP, 4 runs (99 to 104 atoms): 373 to 669 s each on 16 vCPUs (AMD EPYC).", "r²SCAN response to a field in VASP (again, by damped steps, as the Born charges had missed their sum rule) (104 atoms): 899 s on 16 vCPUs (Intel Xeon)."]}